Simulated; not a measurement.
{"formula": "Hg5Te4S", "space_group": "R3m", "property": "electric field gradients and quadrupole couplings", "method": {"name": "r²SCAN+rVV10", "program": "dft", "known_error": "These runs use's own PAW data, which differ from the ground state's."}, "notes": ["The gradients are for atoms at rest. Vzz is the tensor's principal value of largest size. A coupling is the size of eQVzz/h, for the isotope's tabulated quadrupole moment Q (Stone, IAEA, INDC(NDS)-0833, 2021). A site's number counts its element's sites in the structure's order.", "Spin–orbit coupling is left out, which can move the gradients at and beside Hg and Te. In our tests it moved some heavy elements' by next to nothing, and Bi's in Bi₂Se₃ by over half."], "caution": "The crystal's structure or ground state is in some doubt; see the notes after the results.", "values": {"sites": {"Hg1": {"Vzz_1e21_V_per_m2": 0.73, "asymmetry": 0.0, "Vzz_axis": "along c (towards a neighbouring Te)", "isotope": "201Hg", "quadrupole_coupling_size_MHz": 6.79, "highest_NQR_line_MHz": 3.39}, "Hg2": {"Vzz_1e21_V_per_m2": -0.71, "asymmetry": 0.0, "Vzz_axis": "along c (towards a neighbouring Te)", "isotope": "201Hg", "quadrupole_coupling_size_MHz": 6.67, "highest_NQR_line_MHz": 3.34}, "Hg3": {"Vzz_1e21_V_per_m2": -5.91, "asymmetry": 0.0, "Vzz_axis": "along c (towards a neighbouring S)", "isotope": "201Hg", "quadrupole_coupling_size_MHz": 55.3, "highest_NQR_line_MHz": 27.7}, "Hg4": {"Vzz_1e21_V_per_m2": 0.83, "asymmetry": 0.0, "Vzz_axis": "along c (towards a neighbouring Te)", "isotope": "201Hg", "quadrupole_coupling_size_MHz": 7.79, "highest_NQR_line_MHz": 3.89}, "Hg5": {"Vzz_1e21_V_per_m2": -1.52, "asymmetry": 0.0, "Vzz_axis": "along c (towards a neighbouring Te)", "isotope": "201Hg", "quadrupole_coupling_size_MHz": 14.2, "highest_NQR_line_MHz": 7.09}, "Te1": {"Vzz_1e21_V_per_m2": 5.8, "asymmetry": 0.0}, "Te2": {"Vzz_1e21_V_per_m2": 5.64, "asymmetry": 0.0}, "Te3": {"Vzz_1e21_V_per_m2": 5.84, "asymmetry": 0.0}, "Te4": {"Vzz_1e21_V_per_m2": 5.11, "asymmetry": 0.0}, "S": {"Vzz_1e21_V_per_m2": -3.53, "asymmetry": 0.0, "isotope": "33S", "quadrupole_coupling_size_MHz": 5.92, "highest_NQR_line_MHz": 2.96}}}, "structure": {"cell": {"a": 4.53, "c": 55.433}, "sites": [["Hg", "3a", 0, 0, 0], ["Hg", "3a", 0, 0, 0.1949], ["Hg", "3a", 0, 0, 0.3904], ["Hg", "3a", 0, 0, 0.5973], ["Hg", "3a", 0, 0, 0.7925], ["Te", "3a", 0, 0, 0.1443], ["Te", "3a", 0, 0, 0.5467], ["Te", "3a", 0, 0, 0.742], ["Te", "3a", 0, 0, 0.9489], ["S", "3a", 0, 0, 0.3444]], "relaxed_in": "r²SCAN+rVV10", "starting_structure": "a calculated one from the Alexandria database"}, "ground_state": {"method": "r²SCAN+rVV10", "program": "dft", "energy_above_hull_meV_per_atom": 34, "magnetic_order": "none"}, "notes_on_the_results": {"notes": ["At Te1, Te2, Te3, Te4 and S, a coarser mesh of k-points may change the gradient by up to a quarter, or by 0.04 × 10²¹ V/m² where it is small.", "We haven't compared a gradient at Hg1, Hg2, Hg3, Hg4 and Hg5 with measurement, so the known error doesn't cover it.", "The remaining notes are on the crystal's structure and ground state.", "The ground state's bands, in r²SCAN+rVV10, touch or overlap only slightly, and that functional can close a real gap."]}, "run_times": {"this_property": ["r²SCAN+rVV10 single point with electric field gradients (10 atoms, 1,568 k-points): 4.3 min on 4 vCPUs (Intel Xeon).", "r²SCAN+rVV10 single point with electric field gradients on a coarser k-mesh as a check (10 atoms, 675 k-points): 98 s on 4 vCPUs (Intel Xeon).", "Together these used 24 vCPU-minutes."]}}